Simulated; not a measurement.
{"formula": "Y2Pd2In", "space_group": "P4/mbm", "property": "shifts of the vibrations at Γ with pressure", "method": {"name": "harmonic modes at Γ, from force constants by perturbation theory in r²SCAN, in cells with 2% less and more volume, with the shape and atoms relaxed", "program": "The DFT code, with our own scripts for the modes and their slopes", "known_error": "In our only test on a metal, Sb, the slope was nearly twice the measured one, while in 14 insulators without moments, half of 62 measured slopes, all under 10 cm⁻¹ per GPa, were met within 0.4."}, "notes": ["A Grüneisen parameter is −d ln ν/d ln V, and a slope is that times the frequency over the bulk modulus, both at zero pressure and 0 K.", "In our tests, two codes' Grüneisen parameters differed by up to 0.15 for lines above 170 cm⁻¹, and mostly by up to 0.4 for those from 90 to 150, and none under 90 was compared. For a line near 90 cm⁻¹ that pressure softens fast, they were −5.9 and −4.4.", "In our tests on 20 non-magnetic metals in r²SCAN, 1.5 times the k-points along each axis changed the highest line's Grüneisen parameter by 3% or less in 18, and by 10 and 14% in the other two.", "The k-points can move a metal's low modes far: in our tests a denser mesh raised one by half in one metal, and made a large imaginary one real in another."], "caution": "Some of these results are doubtful; see the notes after them.", "values": {"highest_mode_slope_cm-1_per_GPa": 3.4, "highest_mode_gruneisen_parameter": 1.74, "least_gruneisen_parameter_of_modes_from_50_cm-1": 1.3, "modes": [{"frequency_cm-1": 61, "symmetry": "B1g", "allowed_in": "Raman", "gruneisen_parameter": 2.8, "slope_cm-1_per_GPa": 1.9, "kinetic_energy_and_motion": "Pd 86%"}, {"frequency_cm-1": 63, "symmetry": "A2g", "allowed_in": "neither Raman nor infrared", "gruneisen_parameter": 1.4, "slope_cm-1_per_GPa": 0.9, "kinetic_energy_and_motion": "Pd 69%, Y 31%"}, {"frequency_cm-1": 72, "symmetry": "Eu", "allowed_in": "infrared", "gruneisen_parameter": 2.6, "slope_cm-1_per_GPa": 2.1, "kinetic_energy_and_motion": "In 52%, Y 25%, Pd 22%"}, {"frequency_cm-1": 80, "symmetry": "A1u", "allowed_in": "neither Raman nor infrared", "gruneisen_parameter": 1.4, "slope_cm-1_per_GPa": 1.2, "kinetic_energy_and_motion": "In 100%"}, {"frequency_cm-1": 89, "symmetry": "Eg", "allowed_in": "Raman", "gruneisen_parameter": 1.8, "slope_cm-1_per_GPa": 1.7, "kinetic_energy_and_motion": "Pd 72%, Y 28%"}, {"frequency_cm-1": 89, "symmetry": "A2u", "allowed_in": "infrared", "gruneisen_parameter": 1.3, "slope_cm-1_per_GPa": 1.3, "kinetic_energy_and_motion": "In 75%, Pd 22%"}, {"frequency_cm-1": 93, "symmetry": "Eu", "allowed_in": "infrared", "gruneisen_parameter": 1.6, "slope_cm-1_per_GPa": 1.6, "kinetic_energy_and_motion": "Pd 66%, In 32%"}, {"frequency_cm-1": 99, "symmetry": "A1g", "allowed_in": "Raman", "gruneisen_parameter": 1.4, "slope_cm-1_per_GPa": 1.5, "kinetic_energy_and_motion": "Y 67%, Pd 33%"}, {"frequency_cm-1": 103, "symmetry": "B1u", "allowed_in": "neither Raman nor infrared", "gruneisen_parameter": 2.0, "slope_cm-1_per_GPa": 2.2, "kinetic_energy_and_motion": "Pd 90%"}, {"frequency_cm-1": 107, "symmetry": "B1g", "allowed_in": "Raman", "gruneisen_parameter": 2.0, "slope_cm-1_per_GPa": 2.3, "kinetic_energy_and_motion": "Y 86%"}, {"frequency_cm-1": 111, "symmetry": "Eu", "allowed_in": "infrared", "gruneisen_parameter": 2.6, "slope_cm-1_per_GPa": 3.1, "kinetic_energy_and_motion": "In 54%, Pd 43%"}, {"frequency_cm-1": 115, "symmetry": "A2g", "allowed_in": "neither Raman nor infrared", "gruneisen_parameter": 2.9, "slope_cm-1_per_GPa": 3.6, "kinetic_energy_and_motion": "Y 69%, Pd 31%"}, {"frequency_cm-1": 118, "symmetry": "B1u", "allowed_in": "neither Raman nor infrared", "gruneisen_parameter": 2.2, "slope_cm-1_per_GPa": 2.8, "kinetic_energy_and_motion": "Y 90%"}, {"frequency_cm-1": 134, "symmetry": "Eg", "allowed_in": "Raman", "gruneisen_parameter": 2.3, "slope_cm-1_per_GPa": 3.4, "kinetic_energy_and_motion": "Y 72%, Pd 28%"}, {"frequency_cm-1": 140, "symmetry": "Eu", "allowed_in": "infrared", "gruneisen_parameter": 1.9, "slope_cm-1_per_GPa": 2.9, "kinetic_energy_and_motion": "Y 61%, In 32%"}, {"frequency_cm-1": 147, "symmetry": "A2u", "allowed_in": "infrared", "gruneisen_parameter": 2.5, "slope_cm-1_per_GPa": 4.0, "kinetic_energy_and_motion": "Y 62%, Pd 36%"}, {"frequency_cm-1": 153, "symmetry": "Eu", "allowed_in": "infrared", "gruneisen_parameter": 2.3, "slope_cm-1_per_GPa": 3.8, "kinetic_energy_and_motion": "Y 75%, Pd 19%"}, {"frequency_cm-1": 157, "symmetry": "B2g", "allowed_in": "Raman", "gruneisen_parameter": 1.8, "slope_cm-1_per_GPa": 3.2, "kinetic_energy_and_motion": "Pd 82%, Y 18%"}, {"frequency_cm-1": 175, "symmetry": "A1g", "allowed_in": "Raman", "gruneisen_parameter": 2.29, "slope_cm-1_per_GPa": 4.4, "kinetic_energy_and_motion": "Pd 67%, Y 33%"}, {"frequency_cm-1": 180, "symmetry": "B2g", "allowed_in": "Raman", "gruneisen_parameter": 1.74, "slope_cm-1_per_GPa": 3.4, "kinetic_energy_and_motion": "Y 82%, Pd 18%"}], "bulk_modulus_GPa": 91, "percent_change_of_axes_for_1_percent_of_volume": {"a": 0.3, "c": 0.4}}, "structure": {"cell": {"a": 7.709, "c": 3.701}, "sites": [["Y", "4g", 0.1746, 0.6746, 0], ["Pd", "4h", 0.3726, 0.8726, 0.5], ["In", "2b", 0, 0, 0.5]], "relaxed_in": "r²SCAN", "starting_structure": "a calculated one from the Materials Project"}, "ground_state": {"method": "r²SCAN", "program": "dft", "energy_above_hull_meV_per_atom": 0, "magnetic_order": "none"}, "notes_on_the_results": {"notes": ["If it's really a metal, free electrons largely hide the infrared lines.", "A separate calculation of its harmonic spectrum, by frozen waves, found no imaginary mode at its own wavevectors.", "The remaining notes are on the crystal's structure and ground state.", "Learned potentials relaxed some other structures of this formula and put them higher, and DFT didn't calculate them, so one may still be lower."]}, "run_times": {"this_property": ["r²SCAN relaxation in a fixed cell, 5 runs (10 atoms, 400 k-points): from 8 s (1 step) to 10 s (3 steps) on 16 vCPUs, summing to 44 s.", "r²SCAN DFPT Γ-point phonons with their ground state, 3 runs (10 atoms, 400 k-points): 6.3 to 14 min each on 16 vCPUs, summing to 31 min.", "Together these used 8.5 vCPU-hours."]}}